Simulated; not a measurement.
{"formula": "Rb3Zn2CoF9", "space_group": "P-3m1", "property": "electric field gradients and quadrupole couplings", "method": {"name": "r²SCAN+U (U = 2.3 eV on Co)", "program": "dft", "known_error": "In our tests on 74 crystals, none a known magnet or with a U, 83 quadrupole couplings lay typically 10% from the measured ones, but small ones can be far off, and in four salts with nearly degenerate d orbitals Fe's Mössbauer splittings were mostly 1.6 to 3 times too large."}, "notes": ["The gradients are for atoms at rest. Vzz is the tensor's principal value of largest size. A coupling is the size of eQVzz/h, for the isotope's tabulated quadrupole moment Q (Stone, IAEA, INDC(NDS)-0833, 2021). A site's number counts its element's sites in the structure's order.", "The gradients are those of the magnetic state, whose order, uneven filling of the orbitals or slight distortion can give a site a gradient or an asymmetry that the structure's symmetry forbids. Where it makes a site's atoms differ, the largest is given. An NQR line leaves out the hyperfine field of that order, which would split it.", "The remaining notes are on the crystal's structure and ground state.", "In our tests on five chlorides and bromides, the gap in r²SCAN with a U was up to 1.5 eV too narrow. We have tested no fluoride, whose gap may be several eV too narrow.", "r²SCAN+U can choose the wrong magnetic order, or give one to a crystal that really has none."], "caution": "The crystal's structure or ground state is in some doubt; see the notes after the results.", "values": {"sites": {"Rb1": {"Vzz_1e21_V_per_m2": 0.34, "asymmetry": 0.0, "isotope": "87Rb", "quadrupole_coupling_size_MHz": 1.09, "highest_NQR_line_MHz": 0.543}, "Rb2": {"Vzz_1e21_V_per_m2": -0.061, "asymmetry": 0.01, "isotope": "87Rb", "quadrupole_coupling_size_MHz": 0.196, "highest_NQR_line_MHz": 0.098}, "Zn": {"Vzz_1e21_V_per_m2": -0.025, "asymmetry": 0.23, "isotope": "67Zn", "quadrupole_coupling_size_MHz": 0.073, "highest_NQR_line_MHz": 0.022}, "Co": {"Vzz_1e21_V_per_m2": 9.07, "asymmetry": 0.0, "Vzz_axis": "along c", "isotope": "59Co", "quadrupole_coupling_size_MHz": 92.1, "highest_NQR_line_MHz": 19.7}, "F1": {"Vzz_1e21_V_per_m2": 10.1, "asymmetry": 0.0}, "F2": {"Vzz_1e21_V_per_m2": 9.82, "asymmetry": 0.07}}}, "structure": {"cell": {"a": 5.818, "c": 7.121}, "sites": [["Rb", "1a", 0, 0, 0], ["Rb", "2d", "1/3", "2/3", 0.3335], ["Zn", "2d", "1/3", "2/3", 0.8338], ["Co", "1b", 0, 0, 0.5], ["F", "3e", 0.5, 0, 0], ["F", "6i", 0.1675, 0.8325, 0.6669]], "relaxed_in": "r²SCAN+U (U = 2.3 eV on Co)", "starting_structure": "a calculated one from the Alexandria database"}, "ground_state": {"method": "r²SCAN+U", "program": "dft", "energy_above_hull_meV_per_atom": 1, "magnetic_order": "antiferromagnetic"}, "notes_on_the_results": {"notes": ["By Löwdin's projections, Co's d orbitals hold 7.18 electrons, and dxy + dx²−y² − (dxz + dyz)/2 − dz² is +0.34, with z along the axis of Vzz. These counts move charge from anions to cations, so they compare only between sites with like neighbours, and to about 0.03 electron. A positive imbalance makes Vzz more positive, but uneven p orbitals, which aren't counted, often outweigh it.", "The remaining notes are on the crystal's structure and ground state.", "The electrons with a U may settle in several states, and this is the lowest that a search found in this cell."]}, "run_times": {"this_property": ["r²SCAN+U single point with electric field gradients (30 atoms, 144 k-points, spin-polarised): 54 s on 16 vCPUs (Intel Xeon).", "r²SCAN+U single point (30 atoms, 144 k-points, spin-polarised): 72 s on 16 vCPUs (Intel Xeon).", "Together these used 34 vCPU-minutes."]}}